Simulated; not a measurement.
{"formula": "Fr2KCrH6", "space_group": "Fm-3m", "property": "band gap", "method": {"name": "HSE06, without phonons or spin–orbit coupling, but for the values that name the coupling", "program": "dft", "known_error": "In our tests on 44 magnetic insulators of 3d metals, HSE06 missed the measured gap, mostly an edge of absorption, by 0.7 eV on average, and was usually too wide."}, "notes": ["Whether the gap is direct is judged in the zone of the magnetic cell, which is twice as large as the crystal's primitive cell and folds its bands.", "HSE06 can open a false gap in a magnetic chalcogenide, pnictide or intermetallic compound of V, Cr, Fe, Co or Ni that is really a metal, or make a real gap far too wide: in one of our tests three times the measured one.", "Excitations within a partly filled d shell can absorb light far below this gap.", "That is with the moments along c, and is only an estimate, since a magnet's band edges may be other states in the two methods.", "The remaining notes are on the crystal's structure and ground state.", "Nearly all the compounds of Fr from which the hull is built are copies of like elements' compounds, so a missing competing phase is likelier than usual.", "r²SCAN can choose the wrong magnetic order, or give one to a crystal that really has none."], "values": {"band_gap_eV": 4.64, "gap_type": "direct", "least_direct_gap_eV": 4.64, "band_gap_with_spin_orbit_eV": 4.63}, "structure": {"cell": {"a": 9.049}, "sites": [["Fr", "8c", 0.25, 0.25, 0.25], ["K", "4a", 0, 0, 0], ["Cr", "4b", 0.5, 0.5, 0.5], ["H", "24e", 0.3045, 0, 0]], "relaxed_in": "r²SCAN", "starting_structure": "a guess, made by putting other elements into another crystal's structure, with its cell estimated from like compounds, by learned potentials and a fit to DFT's volumes"}, "ground_state": {"method": "r²SCAN", "program": "dft", "energy_above_hull_meV_per_atom": 0, "band_gap_eV": 3.31, "band_gap_with_spin_orbit_eV": 3.3, "magnetic_order": "antiferromagnetic"}, "notes_on_the_results": {"notes": ["The gap with spin–orbit coupling is HSE06's, less the 0.01 eV that the coupling takes from the gap in r²SCAN on this structure."]}, "run_times": {"this_property": ["HSE06 single point with band energies (20 atoms, 16 k-points, bands at 2 k-points, spin-polarised): 32 s on 32 vCPUs (Intel Xeon)."]}}